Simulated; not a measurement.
{"formula": "CaMgSiO4", "space_group": "Pnma", "property": "the elastic constants, and the bulk, shear and Young's moduli, in a hybrid", "method": {"name": "small strains in a hybrid, starting from the crystal as relaxed in B3LYP", "program": "dft", "run_in": "B3LYP", "as_run": ["The DFT code strained the relaxed crystal in B3LYP. Its stresses are corrected for a coarse k-mesh by runs of r²SCAN."], "in_general": "The crystal is strained slightly along each independent direction, in the hybrid that relaxed it and its own magnetic order. Each cell's atoms are relaxed on a coarse k-mesh, and r²SCAN's change of stress on a fine one corrects for that, except in a magnetic or correlated insulator, or where a strain nearly closes r²SCAN's gap. The moduli are Hill's means at 0 K. The DFT code relaxes the crystal and each strained cell's atoms, and gives the stresses. Our own scripts combine them and fit the constants."}, "notes": ["The DFT code strained the relaxed crystal in B3LYP. Its stresses are corrected for a coarse k-mesh by runs of r²SCAN."], "structure": {"cell": {"a": 11.203, "b": 6.401, "c": 4.848}, "sites": [["Ca", "4c", 0.2225, 0.25, 0.4791], ["Mg", "4a", 0, 0, 0], ["Si", "4c", 0.4187, 0.25, 0.9098], ["O", "4c", 0.0501, 0.25, 0.7479], ["O", "4c", 0.4224, 0.25, 0.2437], ["O", "8d", 0.1466, 0.5455, 0.2717]], "relaxed_in": "B3LYP", "starting_structure": "a measured one from the Crystallography Open Database"}, "values": {"bulk_modulus_in_GPa": 104, "shear_modulus_in_GPa": 58, "Young's_modulus_in_GPa": 146}, "notes_on_the_results": {"notes": ["Elastic constants in GPa (atoms relaxed under strains of about 1%, x along a and y in the plane of a and b): C₁₁ = 152, C₁₂ = 72.8, C₁₃ = 55.8, C₂₂ = 184, C₂₃ = 64.3, C₃₃ = 224, C₄₄ = 58.9, C₅₅ = 60.1, C₆₆ = 52.2.", "A polycrystal, by Hill's mean: bulk modulus 104 GPa, shear modulus 57.9 GPa, Young's modulus 146 GPa, Poisson's ratio 0.27.", "Held at B3LYP's lattice and not its own, and with its atoms relaxed, r²SCAN gives a bulk modulus of 99.9 GPa and a shear modulus of 56.9 GPa."]}, "run_times": {"this_calculation": ["r²SCAN relaxation in a fixed cell for the elastic constants, 7 runs (28 atoms, 60 k-points): from 11 s (4 steps) to 18 s (5 steps) on 16 vCPUs, summing to 1.9 min.", "B3LYP relaxation in a fixed cell for the elastic constants, 6 runs (28 atoms, 18 k-points): from 18 s (3 steps) to 49 s (4 steps) on 16 vCPUs, summing to 3.2 min.", "r²SCAN single point for the elastic constants, 6 runs (28 atoms, 18 k-points): 9 to 10 s each on 4 vCPUs (AMD EPYC), summing to 56 s.", "r²SCAN single point for the elastic constants, 6 runs (28 atoms, 60 k-points): 5 to 15 s each on 16 vCPUs, summing to 45 s.", "Together these used 96 vCPU-minutes."]}}